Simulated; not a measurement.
{"formula": "SrAg12", "space_group": "I4/mmm", "property": "optical response and colour of a metal", "method": {"name": "r²SCAN", "program": "dft", "known_error": "In our tests on 21 metals, its reflectance near 633 nm missed the measured one by 4 percentage points in the median, but by 19 to 28 in copper, TiN and AuAl₂, and in an earlier test by 38 in VN."}, "notes": ["The spectrum is that of independent particles, without local fields or spin–orbit coupling. The free electrons' damping isn't calculated, but taken as 0.1 eV. The transitions between bands are smeared by 0.1 eV, and their lifetimes, which would smooth peaks and dips, are left out.", "A reflectance is a flat surface's at normal incidence, and the colour is that of its mirror reflection in daylight. They and ε are means over polarisations. The film is free-standing and has that mean ε, and the sunlight is AM1.5G. The sphere is far smaller than the wavelength, and a value for a range is a mean over photon energy.", "r²SCAN puts the filled d bands of Ag too high, so any transitions from them begin too low, in a true metal by some tenths of an eV.", "The lowest plasmon is taken as the first energy at which ε₁ rises through zero with an ε₂ under 2, or under 5 if that zero is sharp. The strongest peak of energy loss can lie far higher."], "values": {"unscreened_plasma_energy_of_free_electrons_eV": 6.07, "least_unscreened_plasma_energy_over_polarisations_eV": 5.83, "polarisation_of_plasmon_and_onset": "none, as they are those of the mean ε", "lowest_plasmon_eV": 7.23, "interband_onset_eV": null, "reflectance_percent": {"450 nm": 80, "550 nm": 86, "633 nm": 88, "650 nm": 89}, "permittivity_at_633_nm": {"ε1": -17, "ε2": 4.8}, "interband_ε2": {"0.5 eV": 97, "0.75 eV": 63, "1 eV": 38, "1.25 eV": 16, "1.5 eV": 9.6, "2 eV": 4.1, "3 eV": 1.5, "5 eV": 4.1}, "plasmonic_quality_−ε1/ε2_at_633_nm": 3.5, "colour_CIELAB": {"L*": 94, "a*": 0, "b*": 4, "C*": 4}, "sunlight_absorbed_by_an_opaque_piece_percent": 15, "daylight_through_a_10_nm_film_percent": 50, "width_of_hyperbolic_range_eV": 0.0, "absorption_of_a_small_sphere_in_water_um2_per_um3": {"400 to 700 nm": 47, "700 to 1350 nm": 1.6}, "mean_interband_ε2_from_800_to_2500_nm": 40}, "structure": {"cell": {"a": 9.566, "c": 5.506}, "sites": [["Sr", "2a", 0, 0, 0], ["Ag", "8f", 0.25, 0.25, 0.25], ["Ag", "8i", 0.3539, 0, 0], ["Ag", "8j", 0.2781, 0.5, 0]], "relaxed_in": "r²SCAN", "starting_structure": "a calculated one from the Alexandria database"}, "ground_state": {"method": "r²SCAN", "program": "dft", "energy_above_hull_meV_per_atom": 20, "magnetic_order": "none"}, "notes_on_the_results": {"notes": ["The free electrons' plasma energy is 6.07 eV (6.2 across c and 5.8 along c). The mean ε₁ first rises through zero at 3.65 eV, but with an ε₂ of 3.2 that is too damped to count as a plasmon. With such a loss a zero counts only if its width is under a fifth of its energy, and this one's width is 3.50 eV. The lowest zero that is sharp, or has little loss, is the plasmon at 7.23 eV. By axis, the lowest plasmons are: 7.11 eV (a zero at 3.65 eV is too damped) across c and 7.41 eV (a zero at 3.66 eV is too damped) along c.", "Up to 8 eV, the mean ε₂ of the transitions between bands has a local peak of 4.4 at 4.6 eV. It is already over 1 at 0.3 eV, the lowest energy that is looked at, so no onset is given. A clear window, in which it stays under 1 just above the plasmon, is looked for only where the plasmon lies under 5 eV.", "At 633 nm, depending on the polarisation, it reflects 90% across c and 84% along c, a contrast of 6 points.", "Between 0.5 and 5 eV, a small sphere of it in water absorbs with its most prominent peak at 3.07 eV, where its cross-section for each volume is 212 μm² per μm³ and ε is −3.5 + 1.4i. The sphere's plasmon needs ε₁ near −3.5 and a small ε₂.", "From 3.90 eV to 4.61 eV, ε₁ is negative for one polarisation and positive for another, and that is the widest of several such stretches. But to count as hyperbolic it has to be larger in size than ε₂ in both, and no such range is 0.05 eV wide. Within that stretch it comes nearest at 4.28 eV, where ε is 0.43 + 4.1i across c and −0.88 + 4.5i along c."]}, "run_times": {"this_property": ["r²SCAN single point with independent-particle optics (13 atoms, 256 k-points, 128-point k-mesh for the optics, 198 bands, k·p interpolation between the k-points): 2.1 min on 4 vCPUs (AMD EPYC)."]}}